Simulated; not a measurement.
{"formula": "CoPd2F9", "space_group": "C2", "property": "infrared spectrum", "method": {"name": "PBEsol+U (U = 3.32 eV on Co and 3.5 eV on Pd), from the harmonic vibrations at Γ and the Born charges", "program": "dft", "known_error": "In our tests of r²SCAN on 200 measured infrared and Raman lines of 41 crystals, half of the frequencies were within 1.6% and nine in ten within 7%, soft ones worst, but no intensity was compared with a measurement; none of those tests was on a magnet or was in PBEsol+U."}, "notes": ["By symmetry, the optical modes are 16A + 17B, seen in both Raman and infrared spectra.", "Only a few kinds of bond are examined in naming a mode's motion, so it may also stretch others.", "The lines are at their harmonic, transverse frequencies, and a negative one is imaginary. Stability away from Γ wasn't calculated. Intensities are areas, averaged over directions and for a mole of the formula as it's written. A relative one has the largest as 100. Brackets give the direction of the field that is absorbed. Only the main shares of the kinetic energy are given.", "The remaining notes are on the crystal's structure and ground state.", "r²SCAN+U can choose the wrong magnetic order, or give one to a crystal that really has none.", "With a U, an order of the d orbitals can distort a crystal far more than it really does."], "caution": "Some of these results are doubtful; see the notes after them.", "values": {"infrared_active_lines": 33, "strongest_line_cm-1": null, "as_calculated_for_the_unstable_structure": {"strongest_line_cm-1": null, "its_intensity_km_per_mol": null, "total_intensity_km_per_mol": 17667, "highest_polar_longitudinal_frequency_cm-1": 593, "lines": [{"frequency_cm-1": -385, "symmetry": "B (⊥ b)", "relative_intensity": 100, "raman_active": true, "kinetic_energy": "F 97%", "motion": "stretches Pd–F"}, {"frequency_cm-1": 92, "symmetry": "B (⊥ b)", "relative_intensity": 0, "raman_active": true, "kinetic_energy": "F 80%, Pd 15%"}, {"frequency_cm-1": 93, "symmetry": "A (∥ b)", "relative_intensity": 0, "raman_active": true, "kinetic_energy": "F 82%, Pd 17%"}, {"frequency_cm-1": 120, "symmetry": "A (∥ b)", "relative_intensity": 0, "raman_active": true, "kinetic_energy": "F 79%"}, {"frequency_cm-1": 123, "symmetry": "B (⊥ b)", "relative_intensity": 0, "raman_active": true, "kinetic_energy": "F 79%, Pd 20%"}, {"frequency_cm-1": 157, "symmetry": "B (⊥ b)", "relative_intensity": 0, "raman_active": true, "kinetic_energy": "F 62%, Co 34%"}, {"frequency_cm-1": 168, "symmetry": "A (∥ b)", "relative_intensity": 0, "raman_active": true, "kinetic_energy": "F 48%, Co 40%"}, {"frequency_cm-1": 170, "symmetry": "B (⊥ b)", "relative_intensity": 0, "raman_active": true, "kinetic_energy": "F 54%, Co 43%"}, {"frequency_cm-1": 177, "symmetry": "A (∥ b)", "relative_intensity": 0, "raman_active": true, "kinetic_energy": "F 76%, Pd 21%"}, {"frequency_cm-1": 196, "symmetry": "B (⊥ b)", "relative_intensity": 0, "raman_active": true, "kinetic_energy": "F 64%, Pd 22%"}, {"frequency_cm-1": 198, "symmetry": "A (∥ b)", "relative_intensity": 0, "raman_active": true, "kinetic_energy": "F 50%, Pd 44%"}, {"frequency_cm-1": 204, "symmetry": "B (⊥ b)", "relative_intensity": 0, "raman_active": true, "kinetic_energy": "F 86%"}, {"frequency_cm-1": 214, "symmetry": "B (⊥ b)", "relative_intensity": 0, "raman_active": true, "kinetic_energy": "F 94%"}, {"frequency_cm-1": 215, "symmetry": "A (∥ b)", "relative_intensity": 0, "raman_active": true, "kinetic_energy": "F 88%"}, {"frequency_cm-1": 228, "symmetry": "B (⊥ b)", "relative_intensity": 0, "raman_active": true, "kinetic_energy": "F 79%, Pd 16%"}, {"frequency_cm-1": 230, "symmetry": "A (∥ b)", "relative_intensity": 0, "raman_active": true, "kinetic_energy": "F 91%"}, {"frequency_cm-1": 244, "symmetry": "A (∥ b)", "relative_intensity": 0, "raman_active": true, "kinetic_energy": "F 85%"}, {"frequency_cm-1": 264, "symmetry": "A (∥ b)", "relative_intensity": 0, "raman_active": true, "kinetic_energy": "F 83%, Co 16%"}, {"frequency_cm-1": 264, "symmetry": "B (⊥ b)", "relative_intensity": 0, "raman_active": true, "kinetic_energy": "F 89%"}, {"frequency_cm-1": 282, "symmetry": "B (⊥ b)", "relative_intensity": 0, "raman_active": true, "kinetic_energy": "F 67%, Co 22%", "motion": "stretches Co–F"}, {"frequency_cm-1": 287, "symmetry": "A (∥ b)", "relative_intensity": 0, "raman_active": true, "kinetic_energy": "F 75%, Pd 21%"}, {"frequency_cm-1": 323, "symmetry": "B (⊥ b)", "relative_intensity": 1, "raman_active": true, "kinetic_energy": "F 50%, Co 37%", "motion": "stretches Co–F"}, {"frequency_cm-1": 333, "symmetry": "A (∥ b)", "relative_intensity": 0, "raman_active": true, "kinetic_energy": "F 72%, Pd 26%"}, {"frequency_cm-1": 360, "symmetry": "B (⊥ b)", "relative_intensity": 0, "raman_active": true, "kinetic_energy": "F 93%"}, {"frequency_cm-1": 362, "symmetry": "A (∥ b)", "relative_intensity": 0, "raman_active": true, "kinetic_energy": "F 91%", "motion": "stretches Pd–F"}, {"frequency_cm-1": 398, "symmetry": "A (∥ b)", "relative_intensity": 0, "raman_active": true, "kinetic_energy": "F 94%", "motion": "stretches Pd–F"}, {"frequency_cm-1": 484, "symmetry": "A (∥ b)", "relative_intensity": 0, "raman_active": true, "kinetic_energy": "F 85%", "motion": "stretches Pd–F"}, {"frequency_cm-1": 488, "symmetry": "B (⊥ b)", "relative_intensity": 2, "raman_active": true, "kinetic_energy": "F 71%, Pd 29%", "motion": "stretches Pd–F"}, {"frequency_cm-1": 501, "symmetry": "B (⊥ b)", "relative_intensity": 0, "raman_active": true, "kinetic_energy": "F 97%", "motion": "stretches Pd–F"}, {"frequency_cm-1": 511, "symmetry": "B (⊥ b)", "relative_intensity": 4, "raman_active": true, "kinetic_energy": "F 83%, Pd 16%", "motion": "stretches Pd–F"}, {"frequency_cm-1": 544, "symmetry": "A (∥ b)", "relative_intensity": 2, "raman_active": true, "kinetic_energy": "F 80%, Pd 20%", "motion": "stretches Pd–F"}, {"frequency_cm-1": 556, "symmetry": "B (⊥ b)", "relative_intensity": 7, "raman_active": true, "kinetic_energy": "F 77%, Pd 23%", "motion": "stretches Pd–F"}, {"frequency_cm-1": 564, "symmetry": "A (∥ b)", "relative_intensity": 3, "raman_active": true, "kinetic_energy": "F 81%, Pd 19%", "motion": "stretches Pd–F"}]}}, "structure": {"cell": {"a": 8.57, "b": 4.865, "c": 7.201, "beta": 90.03}, "sites": [["Co", "2a", 0, 0, 0], ["Pd", "4c", 0.1722, 0.5047, 0.3358], ["F", "2b", 0, 0.6448, 0.5], ["F", "4c", 0.0253, 0.3266, 0.1736], ["F", "4c", 0.1543, 0.8574, 0.8208], ["F", "4c", 0.1619, 0.823, 0.1774], ["F", "4c", 0.171, 0.1743, 0.4986]], "relaxed_in": "r²SCAN+U (U = 2.3 eV on Co)", "starting_structure": "a calculated one, made by putting other elements into a structure from the Materials Project or the Crystallography Open Database and relaxing it with the learned potential PET-OMat"}, "ground_state": {"method": "r²SCAN+U", "program": "dft", "energy_above_hull_meV_per_atom": 67, "magnetic_order": "ferrimagnetic"}, "notes_on_the_results": {"notes": ["For one entry of the Born tensor of the site F1, PBEsol+U, on its own structure, gives 6.31 e and HSE06 gives 11.19 e. So large a difference is rare in our runs, and either calculation's Born charges may be far off, as may any figure that rests on them.", "In r²SCAN+U the gap is under 0.3 eV, so the crystal was relaxed again in PBEsol+U, with a U of 3.32 eV on Co and 3.5 eV on Pd. These results are for that crystal, and the structure that is given is the one from which it began. The new cell is 0.7% larger, and its gap on the k-mesh is 0.43 eV.", "The mode at 385i cm⁻¹ would give the strongest line if its frequency were real. No line or strength counts as a value, since the structure is unstable.", "The Born charges, as means over directions and each element's atoms, are 3.52 for Co, 2.51 for Pd and −0.95 for F. A line's dipole needn't follow from the mean Born charges, since their principal values run from 1.59 to 6.82 for Co, from 0.75 to 3.82 for Pd and from −8.37 to 10.55 for F.", "An imaginary frequency means that in PBEsol+U the crystal would distort along that vibration. Moving the atoms along the vibration at 385i cm⁻¹ would lower the space group to P1.", "The remaining notes are on the crystal's structure and ground state.", "The crystal's relaxation began in space group P321 with 12 atoms in the primitive cell, and didn't keep that symmetry.", "The gap depends on the magnetic order: on the k-points of the final runs in r²SCAN+U, an order with opposed spins at +5.0 meV per Co has a gap about 0.4 eV wider than the given order's.", "The crystal has moments on Pd, which has no U, and in our tests on such compounds so narrow a gap in r²SCAN+U was typically a seventh of HSE06's."]}, "run_times": {"this_property": ["PBEsol+U single point, 12 runs (12 atoms, spin-polarised): from 16 s (36 k-points, light settings) to 39 s (64 k-points) on 4 vCPUs (Intel Xeon), summing to 4.9 min.", "PBEsol+U single point (12 atoms, 288 k-points, spin-polarised): 25 s on 16 vCPUs (Intel Xeon).", "PBEsol+U search for the lowest filling of the orbitals, 2 runs (12 atoms, 18 k-points, spin-polarised, light settings): 19 to 51 s each on 4 vCPUs (Intel Xeon).", "PBEsol+U relaxation, 2 runs (12 atoms, spin-polarised): 15 s (288 k-points, 2 steps) and 17 s (120 k-points, 9 steps) on 16 vCPUs (AMD EPYC).", "PBEsol+U single point with band energies, 3 runs (12 atoms, 288 k-points, spin-polarised): from 13 s (bands at 34 k-points) to 67 s (bands at 218 k-points) on 16 vCPUs (AMD EPYC), summing to 93 s.", "PBEsol+U DFPT Γ-point phonons, permittivity and Born charges with their ground state (12 atoms, 288 k-points, 1,152-point k-mesh for the field's response in a reduced basis, 4,160-point k-mesh for the sum of the electric susceptibility, spin-polarised): 4.2 h on 16 vCPUs (Intel Xeon).", "Together these used 68 vCPU-hours."]}}